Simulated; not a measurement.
{"formula": "Ba8Ge2P", "space_group": "C2/m", "property": "magnetic moments under pressure", "method": {"name": "r²SCAN, from cells of slightly less and more volume with the shape and atoms relaxed, at 0 K", "program": "dft", "known_error": "In our tests of r²SCAN on three strongly magnetic metals, the net moment's fall with pressure was within 12% of the measured one in two of them, but three times too small in YFe₂, and in 29 crystals whose d ln m/d ln V was 1 or more, another meta-GGA found no magnetic order in half, and typically differed by a factor of two in the rest."}, "caution": "The crystal's structure or ground state is in some doubt; see the notes after the results.", "structure": {"cell": {"a": 23.049, "b": 5.385, "c": 7.708, "beta": 104.3}, "sites": [["Ba", "4i", 0.0894, 0, 0.4164], ["Ba", "4i", 0.1679, 0, 0.9816], ["Ba", "4i", 0.2744, 0, 0.6655], ["Ba", "4i", 0.4572, 0, 0.1739], ["Ge", "4i", 0.3175, 0, 0.2686], ["P", "2a", 0, 0, 0]], "relaxed_in": "r²SCAN", "starting_structure": "a calculated one from the Alexandria database"}, "values": {"log_moment_slope_with_log_volume": 0.97, "hydrostatic_bulk_modulus_GPa": 15.4}, "ground_state": {"method": "r²SCAN", "program": "dft", "energy_above_hull_meV_per_atom": 77, "magnetic_order": "ferromagnetic", "kind_of_order_is_decided_in_this_method": false}, "notes_on_the_results": {"notes": ["With 2% less and more volume (steps of 0.02 in ln V), and the shape and atoms relaxed, in the same magnetic order, the pressure changes by +0.32 and −0.29 GPa, which is a bulk modulus of 15.4 GPa. Each 1% of volume changes a by 0.55%, b by 0.17% and c by 0.29%, and the angles too.", "The integral of the spin density's size, which is 0.32 μB per atom, changes by −2.16% when squeezed and by +1.72% when stretched, so d ln m/d ln V is 0.97. The net moment changes by −0.063 and +0.042 μB per formula unit.", "The remaining notes are on the crystal's structure and ground state.", "DFT often gives a metal weak moments that the real one lacks, so this one's may not be real."]}, "run_times": {"this_property": ["r²SCAN relaxation in a fixed cell, 7 runs (11 atoms, 225 k-points, spin-polarised): from 33 s (3 steps) to 3.6 min (5 steps) on 16 vCPUs, summing to 18 min."]}}